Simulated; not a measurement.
{"formula": "YV6Sn4Ge2", "space_group": "P6/mmm", "property": "orbital make-up of the electronic states", "method": {"name": "r²SCAN, with Löwdin's projections of the states", "program": "our DFT code", "known_error": "In our tests on 61 crystals, our DFT code and VASP agreed within 0.05 eV on a centre and 1 point on a share nine times in ten, but another choice of orbitals often changes a share by 10 to 60% of itself, and typically moves a centre by 0.1 eV, or by 0.3 for an early metal's d and 0.7 for a metal's p."}, "notes": ["Our DFT code projects the states on free atoms' orbitals, made orthogonal by Löwdin's method, and our own script averages over energy, so counts and shares are approximate.", "A shell's centre is the mean energy of the middle 80% of its filled states, over all its element's atoms, and its marks are the means around their 10% and 90% points. Its count includes its share of the bonds, so a formally empty shell has one too.", "Energies are from the Fermi level, and states are counted down to −17 eV. A shell may have gaps between its marks, so its centre is a mean and needn't be a level. Weight in a distant band can pull a mark far out, and the centre too.", "Densities of states are of both spins, and are converged to about 5%, except beside narrow peaks and in dips. Those at the Fermi level are averaged over about 0.1 eV, so beside a steep edge they take in its tail.", "The rest of the states lies in shells that aren't named, such as most elements' outer s, or in no orbital, as between the atoms. Most metals' empty p shells aren't projected on, so their neighbours' counts and shares take in part of that weight.", "The d shell of Y is wide enough to take in part of the neighbours' states, so its weight in the filled states and at the Fermi level can be too high.", "These states are calculated without spin–orbit coupling, which would split Sn 5p.", "The remaining notes are on the crystal's structure and ground state.", "r²SCAN puts grey tin, the reference for Sn, about 0.1 eV per atom too far below white tin, the metal (against the real difference in Mehl et al., arXiv:2010.07168). So a metal's formation energy can be about 0.1 eV too high for each Sn atom, as our fit to measured intermetallics also finds, with a wide scatter. That changes its energy above the hull only where elemental Sn is a competing phase."], "caution": "The crystal's structure or ground state is in some doubt; see the notes after the results.", "structure": {"cell": {"a": 5.442, "c": 8.932}, "sites": [["Y", "1a", 0, 0, 0], ["V", "6i", 0.5, 0, 0.2346], ["Sn", "2d", "1/3", "2/3", 0.5], ["Sn", "2e", 0, 0, 0.3359], ["Ge", "2c", "1/3", "2/3", 0]], "relaxed_in": "r²SCAN", "starting_structure": "a calculated one from the Open Quantum Materials Database"}, "values": {"filled_shells": {"Y 4d": {"electrons_per_atom": 2.3, "centre_eV": -2.41, "lower_mark_eV": -7.6, "upper_mark_eV": -0.5}, "V 3d": {"electrons_per_atom": 4.0, "centre_eV": -1.55, "lower_mark_eV": -3.8, "upper_mark_eV": -0.4}, "Sn 5s": {"electrons_per_atom": 1.4, "centre_eV": -7.51, "lower_mark_eV": -10.2, "upper_mark_eV": -3.4}, "Sn 5p": {"electrons_per_atom": 2.9, "centre_eV": -3.06, "lower_mark_eV": -7.3, "upper_mark_eV": -0.9}, "Ge 4s": {"electrons_per_atom": 1.4, "centre_eV": -9.06, "lower_mark_eV": -10.4, "upper_mark_eV": -5.8}, "Ge 4p": {"electrons_per_atom": 3.1, "centre_eV": -3.12, "lower_mark_eV": -5.4, "upper_mark_eV": -1.3}}, "states_at_the_fermi_level_per_eV_per_atom": 0.46, "mean_states_per_eV_per_atom_in_ranges_from_the_fermi_level": {"−1.5 to 0 eV": 0.95, "−0.3 to 0 eV": 0.54, "0 to 0.3 eV": 0.41, "0 to 1.5 eV": 0.74}, "shares_at_the_fermi_level_percent": {"V 3d": 77, "Sn 5p": 8, "Y 4d": 6, "Ge 4p": 3, "Sn 5s": 1, "the rest": 5}, "states_at_the_fermi_level_per_eV_per_atom_of_its_element": {"Y 4d": 0.36, "V 3d": 0.77, "Sn 5s": 0.009, "Sn 5p": 0.13, "Ge 4s": 0.004, "Ge 4p": 0.086}}, "ground_state": {"method": "r²SCAN", "program": "our DFT code", "energy_above_hull_meV_per_atom": 14, "magnetic_order": "ferrimagnetic", "kind_of_order_is_decided_in_this_method": false}, "notes_on_the_results": {"notes": ["Within 1.5 eV of the Fermi level the density of states, per eV and atom and averaged over about 0.1 eV, is highest (1.40) at −1.25 eV. It stays above half of that from −2.33 to −0.63 eV, which reaches beyond those 1.5 eV. Within 1.5 eV of the Fermi level it is lowest (0.39) at +0.35 eV.", "The remaining notes are on the crystal's structure and ground state.", "The magnetic order is undecided, since the lowest states are too close to rank with confidence. Only some starts reach its moments, and DFT often gives such a metal moments that the real one lacks, so this one's may not be real."]}, "run_times": {"this_property": ["Our DFT code, r²SCAN single point with density of states (13 atoms, 256 k-points, 1,568-point k-mesh for the density of states, spin-polarised): 92 s on 16 vCPUs (AMD EPYC)."]}}